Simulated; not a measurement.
{"formula": "Ce2UPu3N6", "space_group": "C2/m", "property": "band gap", "method": {"name": "HSE06, without phonons or spin–orbit coupling", "program": "dft", "known_error": "In our tests HSE06 left no gap in two magnets that are measured to have one of about 1 eV or more."}, "notes": ["The calculation keeps the crystal's symmetry, so it could miss a gap that needs orbitals or charges to order, or atoms to pair.", "The remaining notes are on the crystal's structure and ground state.", "r²SCAN leaves the 4f electron of trivalent Ce at the Fermi level, which can make an insulator a metal. A partly filled 4f shell has several states in r²SCAN, and a calculation can end in one that is up to 0.1 eV per atom above the lowest.", "A partly filled 5f shell has several states in r²SCAN, and a calculation can end in one that is up to 0.1 eV per atom above the lowest, with another gap and another ranking of the magnetic orders. In our tests, r²SCAN's volumes for metals with moments on uranium, plutonium or americium ran from 6% too small to 15% too large. In our tests against measurement, r²SCAN bound U₂N₃ too strongly, by 0.12 to 0.15 eV per atom, though it had UN's formation energy right.", "The ground state's moments on uranium and plutonium are the spins alone, without the orbital moments that spin–orbit coupling brings. The real moments on uranium and plutonium, and their order, may be quite different, and in many such metals they vanish.", "r²SCAN can give a metal moments that are too large, or that the real one lacks, and can choose the wrong order."], "caution": "Some of these results are doubtful; see the notes after them.", "structure": {"cell": {"a": 6.123, "b": 10.588, "c": 6.111, "beta": 109.49}, "sites": [["Ce", "4g", 0, 0.3339, 0], ["U", "2a", 0, 0, 0], ["Pu", "2d", 0, 0.5, 0.5], ["Pu", "4h", 0, 0.1694, 0.5], ["N", "4i", 0.2292, 0, 0.7581], ["N", "8j", 0.2326, 0.1547, 0.2347]], "relaxed_in": "r²SCAN", "starting_structure": "a calculated one from the Alexandria database"}, "values": {"band_gap_eV": 0.0}, "ground_state": {"method": "r²SCAN", "program": "dft", "energy_above_hull_meV_per_atom": 0, "band_gap_eV": 0.0, "band_gap_with_spin_orbit_eV": 0.0, "magnetic_order": "ferrimagnetic", "kind_of_order_is_decided_in_this_method": false}, "notes_on_the_results": {"notes": ["Neither spin has a gap at the Fermi level in HSE06.", "The moments change markedly in HSE06: one on Ce is 0.87 μB and has turned over, against 0.56 μB in r²SCAN.", "The remaining notes are on the crystal's structure and ground state.", "The magnetic order is undecided, since the lowest states are too close to rank with confidence.", "In its magnetic order, a distortion shifts atoms by up to 0.01 Å, which is averaged out in the structure that is given.", "DFT can miss strong correlation in the 5f bands of uranium and plutonium, so the real states at the Fermi level may be quite different."]}, "run_times": {"this_property": ["HSE06 single point with band energies (24 atoms, 60 k-points, bands at 12 k-points, spin-polarised): 2.9 h on 32 vCPUs (Intel Xeon).", "PBEsol+U single point, 3 runs (24 atoms, 12 k-points, spin-polarised): 83 s to 5.9 min each on 4 vCPUs (Intel Xeon), summing to 11 min.", "PBEsol+U search for the lowest filling of the orbitals (24 atoms, 12 k-points, spin-polarised, light settings): 9.1 min on 16 vCPUs (Intel Xeon).", "HSE06 single point with band energies, with its SCF unconverged, 6 runs (24 atoms, 60 k-points, bands at 12 k-points, spin-polarised): 9.6 to 39 min each on 32 vCPUs (Intel Xeon), summing to 1.8 h.", "Together these used 154 vCPU-hours."]}}